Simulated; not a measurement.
{"formula": "Mg4Ag2Ga5", "space_group": "P2/m", "property": "optical response and colour of a metal", "method": {"name": "r²SCAN", "program": "dft", "known_error": "In our tests on 21 metals, its reflectance near 633 nm missed the measured one by 4 percentage points in the median, but by 19 to 28 in copper, TiN and AuAl₂, and in an earlier test by 38 in VN."}, "notes": ["The spectrum is that of independent particles, without local fields or spin–orbit coupling. The free electrons' damping isn't calculated, but taken as 0.1 eV. The transitions between bands are smeared by 0.1 eV, and their lifetimes, which would smooth peaks and dips, are left out.", "A reflectance is a flat surface's at normal incidence, and the colour is that of its mirror reflection in daylight. They and ε are means over polarisations. The film is free-standing and has that mean ε, and the sunlight is AM1.5G. The sphere is far smaller than the wavelength, and a value for a range is a mean over photon energy.", "The lowest plasmon is taken as the first energy at which ε₁ rises through zero with an ε₂ under 2, or under 5 if that zero is sharp. The strongest peak of energy loss can lie far higher. Over 8 eV ε₁ often grazes zero, so the plasmon can be many eV wide, and another zero could have counted. Its energy hasn't been tested against measurement."], "structure": {"cell": {"a": 7.041, "b": 3.061, "c": 9.317, "beta": 94.35}, "sites": [["Mg", "2m", 0.2203, 0, 0.5557], ["Mg", "2m", 0.328, 0, 0.1071], ["Ag", "2n", 0.4354, 0.5, 0.357], ["Ga", "1b", 0, 0.5, 0], ["Ga", "2n", 0.0572, 0.5, 0.2942], ["Ga", "2n", 0.3071, 0.5, 0.8393]], "relaxed_in": "r²SCAN", "starting_structure": "a calculated one from the Alexandria database"}, "values": {"unscreened_plasma_energy_of_free_electrons_eV": 6.82, "least_unscreened_plasma_energy_over_polarisations_eV": 5.84, "polarisation_of_plasmon_and_onset": "in the direction in which the crystal conducts best", "lowest_plasmon_eV": 12.0, "interband_onset_eV": null, "reflectance_percent": {"450 nm": 78, "550 nm": 82, "633 nm": 82, "650 nm": 82}, "permittivity_at_633_nm": {"ε1": -29, "ε2": 23}, "interband_ε2": {"0.5 eV": 151, "0.75 eV": 90, "1 eV": 70, "1.25 eV": 44, "1.5 eV": 32, "2 eV": 22, "3 eV": 9.2, "5 eV": 2.4}, "plasmonic_quality_−ε1/ε2_at_633_nm": 1.2, "colour_CIELAB": {"L*": 92, "a*": -1, "b*": 2, "C*": 2}, "sunlight_absorbed_by_an_opaque_piece_percent": 17, "daylight_through_a_10_nm_film_percent": 15, "width_of_hyperbolic_range_eV": 0.0, "absorption_of_a_small_sphere_in_water_um2_per_um3": {"400 to 700 nm": 8.3, "700 to 1350 nm": 1.6}, "mean_interband_ε2_from_800_to_2500_nm": 71}, "ground_state": {"method": "r²SCAN", "program": "dft", "energy_above_hull_meV_per_atom": 47, "magnetic_order": "none"}, "notes_on_the_results": {"notes": ["The free electrons' plasma energy is 6.82 eV (7.9 along b, 6.6 at 30° from c and 5.8 at 26° from a). The plasmon is given for light polarised in the direction in which the crystal conducts best. With the transitions between bands, the lowest plasmon lies at 12.00 eV, where that polarisation's ε₁ rises through zero and ε₂, with the free electrons' part, is 0.55.", "For light polarised in the direction in which the crystal conducts best, the ε₂ of the transitions between bands is already over 1 at 0.3 eV, the lowest energy that is looked at, so no onset is given. A clear window, in which it stays under 1 just above the plasmon, is looked for only where the plasmon lies under 5 eV.", "At 633 nm, by axis, ε is −33 + 31i at 31° from a, −28 + 11i along b and −26 + 28i at 35° from c. Depending on the polarisation, the reflectance runs from 77 to 88%, a contrast of 11 points.", "The absorption of a small sphere of it in water has no strong, clear peak between 0.5 and 5 eV, but rises to 134 μm² per μm³ by 5 eV. The sphere's plasmon needs ε₁ near −3.5 and a small ε₂."]}, "run_times": {"this_property": ["r²SCAN single point with independent-particle optics (11 atoms, 280 k-points, 140-point k-mesh for the optics, 133 bands, k·p interpolation between the k-points): 38 s on 16 vCPUs (AMD EPYC)."]}}